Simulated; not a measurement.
{"series": "The hop of an interstitial Ti in crystals with a gap, at the charge +4", "what_changes": "the host", "about": "These values are gathered from the members' own records, and the series may have further members that aren't given here. A pair of members is compared in the methods that have both. The methods disagree on it if two put it in opposite orders, each by more than any stated margin, and it's otherwise too close to tell if one is within that margin. Signs are counted likewise. A percentage is null where the mean size is within the margin. Agreement between methods doesn't show that they're right.", "quantities": [{"quantity": "the migration volume, in Å³", "methods_and_checks": ["Plane-wave PAW DFT, from supercells' stresses, with each method on its own lattice. This kind missed its check against measurements. The main methods missed five measured migration volumes, all small, by 93% of their mean size on average. Only one was in a host with a gap, germanium, where r²SCAN has the right sign but over twice the size. No saddle's anisotropy was checked. A migration volume can depend on the supercell's size, mostly in oxides and Ge. In r²SCAN a larger supercell changed 13 of 77 migration volumes by over 10% and 0.5 Å³, with a median of 19% among those. Ten of them were among the 32 in oxides, and two among the five in Ge."], "members": [{"member": "3C-SiC"}, {"member": "bixbyite Y2O3"}, {"member": "monoclinic HfO2"}, {"member": "monoclinic ZrO2"}, {"member": "polar orthorhombic HfO2"}, {"member": "quartz-type GeO2"}, {"member": "zinc-blende InP", "r²SCAN": 3.7, "HSE06": 3.8, "PBEsol": 3.8}, {"member": "zircon-type HfSiO4", "note": "The atom that moves most is Si."}, {"member": "β-Ga2O3"}]}]}